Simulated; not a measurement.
{"formula": "Fr3UCl6", "space_group": "P2_1/c", "property": "Bader charges", "method": {"name": "r²SCAN+U (U = 1 eV on uranium), with Bader's analysis of the density", "program": "our DFT code", "known_error": "In our tests on over 100 crystals, our DFT code's and VASP's mean charges of an element differed by 0.01 e in the median, and by about 0.3 e at most, in perchlorates, where our DFT code's match a calculation with all the electrons."}, "notes": ["A Bader charge is not an oxidation state: in a salt it's usually smaller, and in an alloy it also counts how the atoms share the space.", "Our own script averages the atoms' charges, and gives any maximum of the density on a bond between two like atoms of a non-metal or metalloid to those atoms.", "The values leave out spin–orbit coupling.", "The remaining notes are on the crystal's structure and ground state.", "Nearly all the compounds of Fr from which the hull is built are copies of like elements' compounds, so a missing competing phase is likelier than usual.", "The ground state's moments on uranium are the spins alone, without the orbital moments that spin–orbit coupling brings. The real moments on uranium, and their order, may be quite different, or they may vanish.", "In our tests on UO₂, CeO₂ and CeF₃, the gap in r²SCAN+U was about 1 to 3 eV too narrow (against the measured gaps in Chen and Kaltsoyannis, J. Phys. Chem. C 126, 11426, 2022; Lukens et al., Chemical Science, 2023; and Itoh et al., Journal of Luminescence, 2009).", "With spin–orbit coupling a gap in r²SCAN+U is usually too narrow, so it needn't be nearer the real one than the gap without.", "r²SCAN+U can choose the wrong magnetic order, or give one to a crystal that really has none."], "caution": "The crystal's structure or ground state is in some doubt; see the notes after the results.", "structure": {"cell": {"a": 8.205, "b": 8.804, "c": 14.062, "beta": 123.65}, "sites": [["Fr", "2a", 0, 0, 0], ["Fr", "4e", 0.2179, 0.0676, 0.7446], ["U", "2d", 0.5, 0, 0.5], ["Cl", "4e", 0.1802, 0.1706, 0.4552], ["Cl", "4e", 0.2673, 0.7397, 0.4299], ["Cl", "4e", 0.3949, 0.0536, 0.2788]], "relaxed_in": "r²SCAN+U (U = 1 eV on uranium)", "starting_structure": "a guess, made by putting other elements into another crystal's structure, with its cell estimated from like compounds, by learned potentials and a fit to DFT's volumes"}, "values": {"mean_charges_e": {"Fr": 0.89, "U": 2.13, "Cl": -0.8}, "mean_basin_volumes_Å3": {"Fr": 45.5, "U": 21.8, "Cl": 38.3}}, "ground_state": {"method": "r²SCAN+U", "program": "our DFT code", "energy_above_hull_meV_per_atom": 0, "magnetic_order": "ferromagnetic", "kind_of_order_is_decided_in_this_method": false}, "notes_on_the_results": {"notes": ["The basins leave out 8% of the cell, where the density is under 0.001 electrons per bohr³.", "The remaining notes are on the crystal's structure and ground state.", "The magnetic order is undecided, since the lowest states are too close to rank with confidence. The spins lie 8.2 Å or more apart and hardly couple, so they would be paramagnetic at all but the lowest temperatures."]}, "run_times": {"this_property": ["Our DFT code, r²SCAN+U single point with Bader charges (20 atoms, 64 k-points, spin-polarised): 2.3 min on 16 vCPUs (Intel Xeon)."]}}